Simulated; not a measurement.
{"series": "Ions by the loss of OH from Rh(OH)ₙ, in the gas", "what_changes": "the number of OH ligands, n", "about": "These values are gathered from the members' own records, and the series may have further members that aren't given here. A pair of members is compared in the methods that have both. The methods disagree on it if two put it in opposite orders, each by more than any stated margin, and it's otherwise too close to tell if one is within that margin. Signs are counted likewise. A percentage is null where the mean size is within the margin. Agreement between methods doesn't show that they're right.", "quantities": [{"quantity": "the threshold at 0 K of dissociative attachment, with the electron on what is lost, in eV", "methods_and_checks": ["A threshold is the least energy that an electron has to bring for the parts at rest, with no barrier or resonance calculated, and a negative one means that the step gives out energy. Single points in PySCF, in a triple-zeta basis with diffuse functions (quadruple zeta for CCSD(T)), on ωB97X-D3(BJ) structures, with a shared spin–orbit shift and, unless the value is vertical, zero-point energy. A member may never have been made. Each ion has the lowest form that any start reached. Other isomers weren't searched for, and may lie lower. Thresholds of attachment aren't checked against measurements."], "members": [{"member": "e⁻ + Rh(OH) → Rh + OH⁻", "note": "The doublet of Rh lies too close to its quartet to be sure of its spin. One determinant may give only part of the spin–orbit lowering of the free Rh, so thresholds that produce it may be too high.", "ωB97M-V": 1.51, "PBE0-D3(BJ)": 1.34, "r²SCAN-D4": 1.44, "B2GP-PLYP-D3(BJ)": 1.22, "CCSD(T)": 1.24}, {"member": "e⁻ + Rh(OH)2 → Rh(OH) + OH⁻", "ωB97M-V": 1.52, "PBE0-D3(BJ)": 1.73, "r²SCAN-D4": 1.81, "B2GP-PLYP-D3(BJ)": 1.56, "CCSD(T)": 1.61}, {"member": "e⁻ + Rh(OH)3 → Rh(OH)2 + OH⁻", "ωB97M-V": 0.83, "PBE0-D3(BJ)": 1.06, "r²SCAN-D4": 1.47, "B2GP-PLYP-D3(BJ)": 1.13, "CCSD(T)": 1.12}], "agreement": {"margin": 0.05, "all methods": {"on_each_member's_sign": {"agree": 3, "disagree": 0}, "on_each_pair's_order": {"agree": 1, "disagree": 0, "too_close_to_tell": 2}}, "PBE0-D3(BJ) against ωB97M-V": {"on_each_member's_sign": {"agree": 3, "disagree": 0}, "on_each_pair's_order": {"agree": 2, "disagree": 0, "too_close_to_tell": 1}, "mean_difference": 0.09, "mean_absolute_difference_as_percent_of_the_mean_size": 15.8, "mean_absolute_difference_in_changes_between_members_as_percent_of_their_mean_size": 58.0}, "r²SCAN-D4 against ωB97M-V": {"on_each_member's_sign": {"agree": 3, "disagree": 0}, "on_each_pair's_order": {"agree": 1, "disagree": 0, "too_close_to_tell": 2}, "mean_difference": 0.287, "mean_absolute_difference_as_percent_of_the_mean_size": 25.9, "mean_absolute_difference_in_changes_between_members_as_percent_of_their_mean_size": 102.9}, "B2GP-PLYP-D3(BJ) against ωB97M-V": {"on_each_member's_sign": {"agree": 3, "disagree": 0}, "on_each_pair's_order": {"agree": 2, "disagree": 0, "too_close_to_tell": 1}, "mean_difference": 0.0167, "mean_absolute_difference_as_percent_of_the_mean_size": 16.3, "mean_absolute_difference_in_changes_between_members_as_percent_of_their_mean_size": 85.5}, "CCSD(T) against ωB97M-V": {"on_each_member's_sign": {"agree": 3, "disagree": 0}, "on_each_pair's_order": {"agree": 2, "disagree": 0, "too_close_to_tell": 1}, "mean_difference": 0.0367, "mean_absolute_difference_as_percent_of_the_mean_size": 16.8, "mean_absolute_difference_in_changes_between_members_as_percent_of_their_mean_size": 81.2}}}, {"quantity": "the threshold at 0 K of dissociative ionisation, in eV", "methods_and_checks": ["A threshold is the least energy that an electron has to bring for the parts at rest, with no barrier or resonance calculated, and a negative one means that the step gives out energy. Single points in PySCF, in a triple-zeta basis with diffuse functions (quadruple zeta for CCSD(T)), on ωB97X-D3(BJ) structures, with a shared spin–orbit shift and, unless the value is vertical, zero-point energy. A member may never have been made. Each ion has the lowest form that any start reached. Other isomers weren't searched for, and may lie lower. The check that follows covers only the members that are marked as within it. On 16 measured thresholds of dissociative ionisation (of halomethanes, three hydrides and three carbonyls), ωB97M-V is off by a mean of 0.25 eV (2.1%), which passes the limit of 3% that was set beforehand, as do its trends."], "members": [{"member": "e⁻ + Rh(OH) → Rh⁺ + OH + 2 e⁻", "note": "One determinant may give only part of the spin–orbit lowering of the free Rh⁺, so thresholds that produce it may be too high.", "ωB97M-V": 10.33, "PBE0-D3(BJ)": 10.44, "r²SCAN-D4": 10.76, "B2GP-PLYP-D3(BJ)": 10.35, "CCSD(T)": 10.45}, {"member": "e⁻ + Rh(OH)2 → Rh(OH)⁺ + OH + 2 e⁻", "note": "The doublet of Rh(OH)⁺ lies too close to its quartet to be sure of its spin.", "ωB97M-V": 11.64, "PBE0-D3(BJ)": 11.59, "r²SCAN-D4": 11.65, "B2GP-PLYP-D3(BJ)": 11.69, "CCSD(T)": 11.76}, {"member": "e⁻ + Rh(OH)3 → Rh(OH)2⁺ + OH + 2 e⁻", "note": "The triplet of Rh(OH)2⁺ lies too close to its singlet to be sure of its spin.", "ωB97M-V": 11.69, "PBE0-D3(BJ)": 11.8, "r²SCAN-D4": 12.0, "B2GP-PLYP-D3(BJ)": 11.88, "CCSD(T)": 11.9}], "agreement": {"margin": 0.05, "all methods": {"on_each_member's_sign": {"agree": 3, "disagree": 0}, "on_each_pair's_order": {"agree": 2, "disagree": 0, "too_close_to_tell": 1}}, "PBE0-D3(BJ) against ωB97M-V": {"on_each_member's_sign": {"agree": 3, "disagree": 0}, "on_each_pair's_order": {"agree": 2, "disagree": 0, "too_close_to_tell": 1}, "mean_difference": 0.0567, "mean_absolute_difference_as_percent_of_the_mean_size": 0.8, "mean_absolute_difference_in_changes_between_members_as_percent_of_their_mean_size": 11.8}, "r²SCAN-D4 against ωB97M-V": {"on_each_member's_sign": {"agree": 3, "disagree": 0}, "on_each_pair's_order": {"agree": 2, "disagree": 0, "too_close_to_tell": 1}, "mean_difference": 0.25, "mean_absolute_difference_as_percent_of_the_mean_size": 2.2, "mean_absolute_difference_in_changes_between_members_as_percent_of_their_mean_size": 30.9}, "B2GP-PLYP-D3(BJ) against ωB97M-V": {"on_each_member's_sign": {"agree": 3, "disagree": 0}, "on_each_pair's_order": {"agree": 2, "disagree": 0, "too_close_to_tell": 1}, "mean_difference": 0.0867, "mean_absolute_difference_as_percent_of_the_mean_size": 0.8, "mean_absolute_difference_in_changes_between_members_as_percent_of_their_mean_size": 12.5}, "CCSD(T) against ωB97M-V": {"on_each_member's_sign": {"agree": 3, "disagree": 0}, "on_each_pair's_order": {"agree": 2, "disagree": 0, "too_close_to_tell": 1}, "mean_difference": 0.15, "mean_absolute_difference_as_percent_of_the_mean_size": 1.3, "mean_absolute_difference_in_changes_between_members_as_percent_of_their_mean_size": 6.6}}}, {"quantity": "the threshold at 0 K of dissociative attachment, with the electron on what remains, in eV", "methods_and_checks": ["A threshold is the least energy that an electron has to bring for the parts at rest, with no barrier or resonance calculated, and a negative one means that the step gives out energy. Single points in PySCF, in a triple-zeta basis with diffuse functions (quadruple zeta for CCSD(T)), on ωB97X-D3(BJ) structures, with a shared spin–orbit shift and, unless the value is vertical, zero-point energy. A member may never have been made. Each ion has the lowest form that any start reached. Other isomers weren't searched for, and may lie lower. Thresholds of attachment aren't checked against measurements."], "members": [{"member": "e⁻ + Rh(OH) → Rh⁻ + OH", "note": "One determinant may give only part of the spin–orbit lowering of the free Rh⁻, so thresholds that produce it may be too high.", "ωB97M-V": 2.21, "PBE0-D3(BJ)": 2.0, "r²SCAN-D4": 2.04, "B2GP-PLYP-D3(BJ)": 1.98, "CCSD(T)": 1.88}, {"member": "e⁻ + Rh(OH)2 → Rh(OH)⁻ + OH", "note": "The methods disagree on the spin of Rh(OH)⁻: the quartet is lower in B2GP-PLYP-D3(BJ), by up to 0.02 eV. The relaxed Rh(OH)⁻ is taken as the doublet in every method. In ωB97M-V, Rh(OH)⁻ is a mixture of spins (⟨S²⟩ is 1.22, against 0.75 for a pure doublet), and no energy is corrected for that.", "ωB97M-V": 2.29, "PBE0-D3(BJ)": 2.31, "r²SCAN-D4": 2.3, "B2GP-PLYP-D3(BJ)": 2.34, "CCSD(T)": 2.27}, {"member": "e⁻ + Rh(OH)3 → Rh(OH)2⁻ + OH", "ωB97M-V": 0.6, "PBE0-D3(BJ)": 0.81, "r²SCAN-D4": 1.13, "B2GP-PLYP-D3(BJ)": 0.81, "CCSD(T)": 0.77}], "agreement": {"margin": 0.05, "all methods": {"on_each_member's_sign": {"agree": 3, "disagree": 0}, "on_each_pair's_order": {"agree": 3, "disagree": 0}}, "PBE0-D3(BJ) against ωB97M-V": {"on_each_member's_sign": {"agree": 3, "disagree": 0}, "on_each_pair's_order": {"agree": 3, "disagree": 0}, "mean_difference": 0.00667, "mean_absolute_difference_as_percent_of_the_mean_size": 8.6, "mean_absolute_difference_in_changes_between_members_as_percent_of_their_mean_size": 24.9}, "r²SCAN-D4 against ωB97M-V": {"on_each_member's_sign": {"agree": 3, "disagree": 0}, "on_each_pair's_order": {"agree": 3, "disagree": 0}, "mean_difference": 0.123, "mean_absolute_difference_as_percent_of_the_mean_size": 13.9, "mean_absolute_difference_in_changes_between_members_as_percent_of_their_mean_size": 41.4}, "B2GP-PLYP-D3(BJ) against ωB97M-V": {"on_each_member's_sign": {"agree": 3, "disagree": 0}, "on_each_pair's_order": {"agree": 3, "disagree": 0}, "mean_difference": 0.01, "mean_absolute_difference_as_percent_of_the_mean_size": 9.6, "mean_absolute_difference_in_changes_between_members_as_percent_of_their_mean_size": 26.0}, "CCSD(T) against ωB97M-V": {"on_each_member's_sign": {"agree": 3, "disagree": 0}, "on_each_pair's_order": {"agree": 3, "disagree": 0}, "mean_difference": -0.06, "mean_absolute_difference_as_percent_of_the_mean_size": 10.2, "mean_absolute_difference_in_changes_between_members_as_percent_of_their_mean_size": 29.6}}}]}